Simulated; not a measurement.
{"series": "Guests put into the same voids of amorphous Ti₃₅Al₁₅N₅₀, in which only the guest changes", "guest": "Mg", "host": "amorphous Ti₃₅Al₁₅N₅₀", "what": "One extra Mg atom, put in turn into each cell's roomiest void and the roomiest that lies 4.5 Å or more from that, and the lowest way that was found out of the place in which it comes to rest. That can be the site of a host atom, which it has pushed away. These are single hops, often uphill or with neighbours moving too, and not a path across the film.", "method": "Plane-wave PAW DFT in our DFT code, in neutral cells at the host's own lattice, with a Gaussian smearing of 0.1 eV and no vibrational terms. r²SCAN relaxed the atoms to about 0.025 eV/Å, and ran climbing-image elastic bands to 0.06, at the one k-point (¼, ¼, ¼) and without the program's default test that a top has only one unstable direction. Its energies are single points with a search for lower electronic states, on a shifted 2×2×2 mesh, with a smooth cutoff centred on 510 eV, and are extrapolated to no smearing. PBEsol and RPBE have the same structures, scaled to the host's volume in that functional, with no relaxation or search of their own, so a very low barrier can come out negative. They start from r²SCAN's state, or for a foreign guest from V to Ni afresh, with a moment on it.", "search": "The learned potential PET-MAD-S 1.6 let the guest fall, up to six times, to any lower state that it found within 2 Å or behind a barrier under 0.3 eV. It then pulled it in up to 16 directions until it rested in a well 2 Å or more away, and relaxed up to six of those paths. r²SCAN ran up to four of the lowest. From r²SCAN's start, another learned potential then made bands to up to 32 points around the guest, and r²SCAN ran up to three of the lowest. Where r²SCAN met a lower start, both searches proposed again from there, for up to six rounds in all. r²SCAN's lowest band from the last start that moves the guest 1.8 Å or more is given, with any that ends in a well preferred.", "definitions": "The solution energy is the cell's with the guest, less the host's and that of an atom of the guest's element. Where the host relaxed to a lower state once the guest was taken out, that state is the reference (host_settled_by_eV). The barrier is the path's top over its start, and the top over the element is the sum of those two. Any settling of the glass along the path counts in its top and end. Where the guest's resting place includes the chief moves of a still lower state, which the same cell reached once a guest was taken out in another run, that one is the reference (host_settled_in_another_run_by_eV). An element's reference is its crystal, relaxed in each functional: hexagonal close-packed Mg. A rate is (kT/h) exp(−barrier/kT), with that prefactor assumed, for a guest that is already at the start. It ignores the hop back, and so is no rate of diffusion. Neighbours lie within 0.45 Å of the sum of the two covalent radii. Charges and volumes are Bader's, and are null where the program warned of unstable basins at or beside the guest, and for Be, whose charges proved erratic. Moments are Hirshfeld's, and in a host that is otherwise no magnet a small one on the cell alone may be an artefact. atoms_near lists those within 3.6 Å of the guest, by their x, y and z from it in Å. band is at the one k-point, and gives each image's distance of the guest from its start in Å, and its energy in eV. Of the other bands, an unfinished one was usually stopped as too high, so its top is no saddle, and one to no well ends under 0.05 eV below its top. band's_warnings are the program's own codes. estimated_change_at_a_relaxed_volume_eV comes from the pressures and the bulk modulus, and isn't included in any value.", "lab_check": "This missed its check. It rests on three loose measurements of Cu's activation energy, with a mark of 25% on average. The last probably includes the energy of solution, and our mean top over the element is 58% under it. We found no value that we could use for amorphous Ta–N, Ta–Si–N, Ti–Si–N, W–N or a carbide. In 32 scored cases in metallic glasses the same barrier was on average 53% off, and too low in all. So these single hops' barriers and rates shouldn't be taken for those of long-range diffusion. No solution energy was checked.", "known_errors": "Sites differ, so in nitrides and carbides a case's mean solution energy has a standard error of about 0.24 eV (34% of its typical size), and its mean barrier one of 0.23 eV (18%). In other hosts those are 0.16 eV (26%) and 0.18 eV (16%). A missed path leaves a barrier too high, and a missed site leaves a solution energy too high and usually its barrier too low. A settling of the glass that no run exposed counts as binding, and leaves a solution energy too low. The later rounds of the search lowered the first round's top by over 0.1 eV in 161 of 791 voids. In 5% of hops the motion across the top is chiefly the host's, so the barrier of the guest's own step may differ. In 15 cases, a search twice as hard from another seed moved 90 solution energies by a mean of 0.24 eV (31% of their mean size): 22 down and 14 up by over 0.1 eV, and at worst by 2.0. It moved 88 barriers by a mean of 0.29 eV (22% of their mean size): 22 down and 24 up by over 0.1 eV, and at worst by 2.5. It moved those 15 cases' mean barriers by a mean of 0.16 eV (12% of their mean size). Going from the one k-point to the mesh moved 1309 barriers of voids and vacancies by a mean of 0.05 eV (5% of their mean size), and a 3×3×3 mesh then moved 16 voids' barriers by a mean of 0.02 eV (1% of their mean size). VASP's r²SCAN, on the same structures, differed from 23 barriers by a mean of 0.005 eV (0.5% of their mean size). The test of a top's order left 13 voids' barriers unchanged, 12 of them in metallic glasses. Three more, in trial cells of nitrides, gave no comparison, as the repeat found a lower start. No larger cell was tried.", "the_host": {"cells": "3 periodic cells with no surface, chosen from four or five for a low energy and no strong Bragg peak, though so small a cell can be partly ordered or demixed. Learned potentials quenched them from the melt (NEP89, under 1 GPa, at about 400 K/ps; PET-MAD-S 1.6 at about 200 K/ps), with springs to keep hot anions from pairing. The learned PET-MAD-S 1.6 annealed each briefly and kept whichever of 430 or more local disturbances, swaps of unlike atoms among them, lowered it, and r²SCAN relaxed it to about zero stress. Such a glass can still settle further, and a deposited film can be more porous, less pure or crystalline.", "atoms_in_a_cell": {"Al": 18, "N": 60, "Ti": 42}, "in_r²SCAN_without_spin": {"density_g_cm3": 4.16, "one_cell's_rough_bulk_modulus_GPa": 170, "states_at_the_Fermi_level_per_eV_and_atom": 0.29, "mean_Bader_charges_e": {"Al": 2.34, "N": -1.94, "Ti": 1.77}}}, "over_the_voids": {"solution_energy_eV": {"count": 6, "mean": {"r²SCAN": 0.02, "PBEsol": -0.25, "RPBE": 0.19}, "r²SCAN's_range": [-0.93, 1.7], "r²SCAN's_standard_error": 0.4, "methods'_agreement_beyond_0.05_eV": {"on_each_member's_sign": {"agree": 5, "disagree": 1}, "on_each_pair's_order": {"agree": 15, "disagree": 0}}}, "barrier_eV": {"count": 6, "mean": {"r²SCAN": 1.58, "PBEsol": 1.48, "RPBE": 1.43}, "r²SCAN's_range": [0.69, 2.55], "r²SCAN's_standard_error": 0.26, "methods'_agreement_beyond_0.05_eV": {"on_each_member's_sign": {"agree": 6, "disagree": 0}, "on_each_pair's_order": {"agree": 14, "disagree": 1}}}, "top_over_the_element_eV": {"count": 6, "mean": {"r²SCAN": 1.6, "PBEsol": 1.23, "RPBE": 1.62}, "r²SCAN's_range": [0.44, 2.39], "r²SCAN's_standard_error": 0.27, "methods'_agreement_beyond_0.05_eV": {"on_each_member's_sign": {"agree": 5, "disagree": 1}, "on_each_pair's_order": {"agree": 14, "disagree": 1}}}}, "voids": [{"cell": 1, "solution_energy_eV": {"r²SCAN": -0.93, "PBEsol": -1.1, "RPBE": -0.57}, "barrier_eV": {"r²SCAN": 2.55, "PBEsol": 2.55, "RPBE": 2.2}, "top_over_the_element_eV": {"r²SCAN": 1.62, "PBEsol": 1.45, "RPBE": 1.63}, "end_over_start_eV": {"r²SCAN": 1.16, "PBEsol": 1.29, "RPBE": 0.93}, "log10_of_the_hop's_rate_per_s": {"100 °C": {"r²SCAN": -21.5, "PBEsol": -21.6, "RPBE": -16.8, "spread": 4.8}, "400 °C": {"r²SCAN": -5.9, "PBEsol": -6.0, "RPBE": -3.3, "spread": 2.7}}, "host_settled_in_another_run_by_eV": {"r²SCAN": 0.51}, "in_r²SCAN": {"start's_distance_from_the_void_Å": 0.6, "at_the_start": {"neighbours": {"Al": {"count": 1, "shortest_Å": 2.98, "mean_Å": 2.98}, "N": {"count": 4, "shortest_Å": 2.17, "mean_Å": 2.19}, "Ti": {"count": 5, "shortest_Å": 2.9, "mean_Å": 3.01}}, "charge_e": 1.71, "volume_Å³": 5.5, "moment_μB": 0.0, "cell's_moment_μB": 1.1, "atoms_near": "N 1.86 -0.65 0.89; N -0.70 -1.88 -0.82; N -0.26 1.36 -1.69; N -1.89 -0.06 1.17; N 0.38 1.99 2.03; Ti -2.60 -0.81 -0.98; Ti -1.01 0.67 2.72; Al -0.11 -1.21 -2.72; Ti 2.11 0.97 1.92; Ti 2.02 -2.30 -0.34; Ti 1.20 2.51 -1.35; N 2.32 2.06 0.14; N 1.87 -1.21 -2.26; Al -0.85 -2.99 0.87; Al -1.91 2.37 -1.46; N -3.13 1.04 -0.98; Al 1.64 -1.82 2.44; N 0.95 -3.15 1.34"}, "host_atoms_displaced_over_1_Å_at_the_start": {"Ti": 2}, "rise_in_the_cell's_pressure_on_insertion_GPa": 0.18, "estimated_change_at_a_relaxed_volume_eV": {"solution_energy": 0.01, "barrier": 0.03}, "at_the_top": {"neighbours": {"Al": {"count": 2, "shortest_Å": 2.53, "mean_Å": 2.68}, "N": {"count": 3, "shortest_Å": 2.0, "mean_Å": 2.08}, "Ti": {"count": 4, "shortest_Å": 2.75, "mean_Å": 3.0}}, "charge_e": 1.69, "volume_Å³": 5.7, "moment_μB": 0.0, "cell's_moment_μB": 0.9, "atoms_near": "N -0.77 1.40 1.20; N -1.54 -1.11 -0.78; N 1.33 -1.08 -1.35; Al -0.35 -1.34 -2.11; Ti -1.89 0.09 2.00; Ti 2.66 0.26 -0.82; N -0.93 -1.92 1.85; Al 0.36 2.74 0.64; N 2.01 2.08 -0.14; N -1.45 1.78 -2.00; N 1.74 -0.05 2.63; Ti -1.22 -2.92 -0.02; Ti 0.46 1.39 2.95; Ti 0.34 -1.37 3.25"}, "moving_most_across_the_top": "the guest", "at_the_end": {"neighbours": {"Al": {"count": 3, "shortest_Å": 2.88, "mean_Å": 2.92}, "N": {"count": 4, "shortest_Å": 1.91, "mean_Å": 2.01}, "Ti": {"count": 4, "shortest_Å": 2.71, "mean_Å": 2.86}}, "charge_e": 1.68, "volume_Å³": 4.9, "moment_μB": 0.0, "cell's_moment_μB": 0.9}, "jump_Å": 4.21, "neighbours_left_behind": 10, "other_atoms_that_moved_over_1_Å": ["Al 2.0"], "band": [[0.0, 0.0], [0.0, 0.13], [0.1, 0.7], [0.1, 1.08], [0.7, 1.74], [1.6, 1.96], [1.9, 2.09], [2.5, 2.48], [3.3, 1.79], [3.8, 1.44], [4.2, 1.15]], "other_bands'_tops_eV": ["2.56", "2.56", "3.27 (unfinished)", "4.50 (unfinished)", "4.50 (unfinished)"], "moved_with_spin": false, "rise_in_the_cell's_pressure_from_start_to_top_GPa": 1.53}}, {"cell": 1, "solution_energy_eV": {"r²SCAN": -0.39, "PBEsol": -0.59, "RPBE": -0.25}, "barrier_eV": {"r²SCAN": 1.81, "PBEsol": 1.73, "RPBE": 1.66}, "top_over_the_element_eV": {"r²SCAN": 1.42, "PBEsol": 1.14, "RPBE": 1.41}, "end_over_start_eV": {"r²SCAN": 1.61, "PBEsol": 1.55, "RPBE": 1.46}, "log10_of_the_hop's_rate_per_s": {"100 °C": {"r²SCAN": -11.5, "PBEsol": -10.5, "RPBE": -9.5, "spread": 2.0}, "400 °C": {"r²SCAN": -0.4, "PBEsol": 0.2, "RPBE": 0.7, "spread": 1.1}}, "in_r²SCAN": {"start's_distance_from_the_void_Å": 0.7, "at_the_start": {"neighbours": {"Al": {"count": 2, "shortest_Å": 2.64, "mean_Å": 2.73}, "N": {"count": 3, "shortest_Å": 2.04, "mean_Å": 2.07}, "Ti": {"count": 4, "shortest_Å": 2.69, "mean_Å": 3.09}}, "charge_e": 1.65, "volume_Å³": 5.6, "moment_μB": 0.0, "atoms_near": "N 1.09 0.98 1.43; N -0.86 1.37 -1.31; N -1.75 -1.10 -0.33; Al -1.57 -1.33 1.65; Ti 2.54 0.37 -0.80; N 2.39 -1.22 0.38; Al -2.52 0.50 -1.17; N 0.15 -1.88 2.17; Al 0.13 1.18 -2.85; Ti -0.84 -2.43 -1.74; Al -0.81 3.00 -0.44; Ti 0.58 -0.11 3.11; N -1.64 -0.03 2.90; Al 0.56 2.58 2.12; Ti 1.73 -2.86 -0.54; N 2.00 1.18 -2.50; N -1.22 2.88 1.54"}, "host_atoms_displaced_over_1_Å_at_the_start": {}, "rise_in_the_cell's_pressure_on_insertion_GPa": 1.03, "estimated_change_at_a_relaxed_volume_eV": {"solution_energy": -0.05, "barrier": -0.01}, "at_the_top": {"neighbours": {"Al": {"count": 2, "shortest_Å": 2.48, "mean_Å": 2.66}, "N": {"count": 4, "shortest_Å": 2.02, "mean_Å": 2.29}, "Ti": {"count": 5, "shortest_Å": 2.58, "mean_Å": 3.02}}, "charge_e": 1.56, "volume_Å³": 6.2, "moment_μB": 0.0, "atoms_near": "N -1.09 1.65 0.40; N 1.75 1.45 -0.58; N -1.84 -0.87 1.22; N -1.02 0.49 -2.14; Al -0.50 2.06 -1.29; Ti -1.00 -2.38 0.03; Ti 2.31 0.72 1.21; Al -2.68 0.74 0.57; Ti -0.48 -1.27 -2.87; Al 1.56 -2.28 -1.58; Ti 1.59 -2.56 1.27; N 2.29 -0.98 2.19; Ti 3.03 -0.13 -1.43; N -1.86 -2.43 -1.71; Al -0.93 3.18 1.35; Al -1.46 -0.89 3.16"}, "moving_most_across_the_top": "Al, 2.5 Å from the guest", "at_the_end": {"neighbours": {"Al": {"count": 2, "shortest_Å": 2.54, "mean_Å": 2.76}, "N": {"count": 3, "shortest_Å": 2.05, "mean_Å": 2.12}, "Ti": {"count": 4, "shortest_Å": 2.74, "mean_Å": 2.88}}, "charge_e": 1.58, "volume_Å³": 6.0, "moment_μB": 0.0, "cell's_moment_μB": 1.2}, "jump_Å": 2.32, "neighbours_left_behind": 6, "other_atoms_that_moved_over_1_Å": ["Al 1.4"], "band": [[0.0, 0.0], [0.2, 0.19], [0.8, 0.98], [1.4, 1.59], [1.8, 1.78], [2.0, 1.65], [2.3, 1.56]], "other_bands'_tops_eV": ["1.91 (to no well)", "2.45 (unfinished)", "2.82 (unfinished)", "3.28 (unfinished)"], "moved_with_spin": false, "rise_in_the_cell's_pressure_from_start_to_top_GPa": 0.16}}, {"cell": 2, "solution_energy_eV": {"r²SCAN": 0.57, "PBEsol": 0.33, "RPBE": 0.69}, "barrier_eV": {"r²SCAN": 1.52, "PBEsol": 1.46, "RPBE": 1.28}, "top_over_the_element_eV": {"r²SCAN": 2.1, "PBEsol": 1.79, "RPBE": 1.97}, "end_over_start_eV": {"r²SCAN": 0.3, "PBEsol": 0.31, "RPBE": 0.29}, "log10_of_the_hop's_rate_per_s": {"100 °C": {"r²SCAN": -7.7, "PBEsol": -6.8, "RPBE": -4.4, "spread": 3.3}, "400 °C": {"r²SCAN": 1.7, "PBEsol": 2.2, "RPBE": 3.6, "spread": 1.9}}, "host_settled_by_eV": {"r²SCAN": 0.27}, "in_r²SCAN": {"start's_distance_from_the_void_Å": 0.4, "at_the_start": {"neighbours": {"Al": {"count": 3, "shortest_Å": 2.68, "mean_Å": 2.77}, "N": {"count": 5, "shortest_Å": 2.12, "mean_Å": 2.28}, "Ti": {"count": 6, "shortest_Å": 2.8, "mean_Å": 2.95}}, "charge_e": 1.7, "volume_Å³": 5.0, "moment_μB": 0.0, "cell's_moment_μB": 1.2, "atoms_near": "N -0.75 1.27 1.53; N -0.73 1.64 -1.28; N 2.03 0.23 -1.12; N -2.15 -0.92 -0.04; N 0.32 -2.34 0.52; N 1.39 -0.49 2.14; Al -2.39 0.76 -0.95; N -0.12 -1.58 -2.22; Al -0.57 2.66 0.29; Ti 2.72 -0.15 0.68; Ti 1.66 -1.79 -1.40; Ti -1.15 -2.46 -0.76; Al -0.02 -1.76 2.30; Ti 1.02 1.33 -2.56; Ti 1.00 1.52 2.48; Ti -2.53 0.38 1.78; N 2.15 2.05 0.96"}, "host_atoms_displaced_over_1_Å_at_the_start": {"N": 1}, "rise_in_the_cell's_pressure_on_insertion_GPa": 1.18, "estimated_change_at_a_relaxed_volume_eV": {"solution_energy": -0.03, "barrier": -0.04}, "at_the_top": {"neighbours": {"Al": {"count": 3, "shortest_Å": 2.56, "mean_Å": 2.72}, "N": {"count": 5, "shortest_Å": 2.03, "mean_Å": 2.21}, "Ti": {"count": 5, "shortest_Å": 2.75, "mean_Å": 3.07}}, "charge_e": 1.7, "volume_Å³": 4.9, "moment_μB": 0.0, "cell's_moment_μB": 1.2, "atoms_near": "N -1.34 -0.62 -1.40; N 1.32 0.26 1.65; N 1.35 0.76 -1.47; N -0.69 2.02 0.82; N -0.08 -2.36 0.61; Al 1.52 -1.66 1.21; Al 1.15 2.27 0.97; Ti -2.26 1.22 -0.99; N -1.65 -0.45 2.30; Al -0.18 0.59 2.80; Ti 0.04 1.06 -2.80; Ti -0.19 -2.52 -1.64; Al -1.73 -2.16 1.54; N 2.74 -1.59 -0.15; Ti 2.89 -0.21 -1.57; Ti -2.48 1.51 1.60; N -1.09 2.45 -2.08"}, "moving_most_across_the_top": "Al, 2.7 Å from the guest", "at_the_end": {"neighbours": {"Al": {"count": 4, "shortest_Å": 2.55, "mean_Å": 2.61}, "N": {"count": 5, "shortest_Å": 2.0, "mean_Å": 2.18}, "Ti": {"count": 4, "shortest_Å": 2.73, "mean_Å": 3.01}}, "charge_e": 1.69, "volume_Å³": 4.7, "moment_μB": 0.0, "cell's_moment_μB": 2.1}, "jump_Å": 4.79, "neighbours_left_behind": 13, "other_atoms_that_moved_over_1_Å": [], "band": [[0.0, 0.0], [0.2, 0.04], [0.7, 1.01], [1.4, 1.08], [1.8, 0.96], [2.6, 1.3], [3.2, 1.36], [3.7, 1.36], [4.1, 1.54], [4.4, 0.62], [4.8, 0.35]], "other_bands'_tops_eV": ["1.85 (unfinished)", "2.81 (unfinished)", "3.21 (unfinished)"], "proposed_paths_that_gave_no_band": 1, "moved_with_spin": false, "rise_in_the_cell's_pressure_from_start_to_top_GPa": 0.59}}, {"cell": 2, "took_the_site_of_a_host_atom": "Al", "solution_energy_eV": {"r²SCAN": 1.7, "PBEsol": 1.34, "RPBE": 1.66}, "barrier_eV": {"r²SCAN": 0.69, "PBEsol": 0.56, "RPBE": 0.66}, "top_over_the_element_eV": {"r²SCAN": 2.39, "PBEsol": 1.9, "RPBE": 2.32}, "end_over_start_eV": {"r²SCAN": -0.3, "PBEsol": -0.21, "RPBE": -0.19}, "log10_of_the_hop's_rate_per_s": {"100 °C": {"r²SCAN": 3.5, "PBEsol": 5.4, "RPBE": 3.9, "spread": 1.9}, "400 °C": {"r²SCAN": 8.0, "PBEsol": 9.0, "RPBE": 8.2, "spread": 1.0}}, "in_r²SCAN": {"start's_distance_from_the_void_Å": 2.1, "at_the_start": {"neighbours": {"Al": {"count": 1, "shortest_Å": 2.51, "mean_Å": 2.51}, "N": {"count": 4, "shortest_Å": 1.98, "mean_Å": 2.1}, "Ti": {"count": 5, "shortest_Å": 3.12, "mean_Å": 3.19}}, "charge_e": 1.69, "volume_Å³": 5.3, "moment_μB": 0.0, "cell's_moment_μB": 0.9, "atoms_near": "N 0.34 -1.34 1.42; N 0.53 1.96 0.62; N -1.51 -0.53 -1.40; N 1.93 -0.01 -1.00; Al 1.36 1.80 -1.10; Al -0.56 -2.88 0.91; Ti -1.56 1.14 -2.44; Ti 1.78 -2.28 -1.27; Ti -2.95 -1.14 -0.20; N -1.63 2.53 -1.06; Al -0.32 -0.86 3.06; Ti 2.43 -1.54 1.48; Al -0.39 2.34 2.24; N 0.61 -1.56 -2.81; Ti -0.94 -2.48 -1.93; N 0.78 1.63 -2.91; N -3.46 0.71 0.48"}, "host_atoms_displaced_over_1_Å_at_the_start": {"Al": 1}, "rise_in_the_cell's_pressure_on_insertion_GPa": 1.46, "estimated_change_at_a_relaxed_volume_eV": {"solution_energy": -0.05, "barrier": 0.03}, "at_the_top": {"neighbours": {"Al": {"count": 4, "shortest_Å": 2.51, "mean_Å": 2.65}, "N": {"count": 5, "shortest_Å": 2.04, "mean_Å": 2.15}, "Ti": {"count": 3, "shortest_Å": 2.73, "mean_Å": 2.86}}, "charge_e": 1.69, "volume_Å³": 4.8, "moment_μB": 0.0, "cell's_moment_μB": 0.9, "atoms_near": "N 1.88 0.79 0.10; N -2.03 -0.22 -0.06; N 0.31 -1.39 -1.50; N -0.24 1.47 -1.57; N -0.60 1.88 1.41; Al 2.05 -0.48 -1.36; Al -1.91 1.66 0.13; Al 1.20 1.38 1.83; Ti -1.49 -2.14 -0.81; Ti 0.83 2.75 -0.47; Ti -0.12 0.07 -2.93; Al -2.28 -1.02 1.60; N -0.77 -1.66 2.61; N 1.93 -2.41 0.93; N 1.33 -0.03 3.04; Al 1.18 -1.88 2.51; Al -2.95 0.02 -1.83"}, "moving_most_across_the_top": "Al, 2.5 Å from the guest", "at_the_end": {"neighbours": {"Al": {"count": 3, "shortest_Å": 2.51, "mean_Å": 2.58}, "N": {"count": 5, "shortest_Å": 1.99, "mean_Å": 2.1}, "Ti": {"count": 3, "shortest_Å": 2.73, "mean_Å": 2.8}}, "charge_e": 1.69, "volume_Å³": 4.6, "moment_μB": 0.0, "cell's_moment_μB": 1.7}, "jump_Å": 2.13, "neighbours_left_behind": 5, "other_atoms_that_moved_over_1_Å": ["Al 2.3", "Al 1.1"], "band": [[0.0, 0.0], [0.4, 0.22], [1.0, 0.38], [1.3, 0.49], [1.5, 0.27], [1.7, 0.49], [1.9, 0.72], [2.0, 0.52], [2.1, 0.52], [2.1, -0.18], [2.1, -0.33]], "other_bands'_tops_eV": ["0.72", "0.72", "1.32 (unfinished)", "1.92 (unfinished)"], "moved_with_spin": false, "rise_in_the_cell's_pressure_from_start_to_top_GPa": -0.45}}, {"cell": 3, "solution_energy_eV": {"r²SCAN": -0.12, "PBEsol": -0.47, "RPBE": 0.1}, "barrier_eV": {"r²SCAN": 1.75, "PBEsol": 1.67, "RPBE": 1.72}, "top_over_the_element_eV": {"r²SCAN": 1.64, "PBEsol": 1.2, "RPBE": 1.81}, "end_over_start_eV": {"r²SCAN": 0.97, "PBEsol": 1.04, "RPBE": 0.88}, "log10_of_the_hop's_rate_per_s": {"100 °C": {"r²SCAN": -10.8, "PBEsol": -9.6, "RPBE": -10.3, "spread": 1.2}, "400 °C": {"r²SCAN": 0.0, "PBEsol": 0.7, "RPBE": 0.3, "spread": 0.7}}, "host_settled_by_eV": {"r²SCAN": 0.07}, "in_r²SCAN": {"start's_distance_from_the_void_Å": 1.8, "at_the_start": {"neighbours": {"N": {"count": 5, "shortest_Å": 2.07, "mean_Å": 2.25}, "Ti": {"count": 6, "shortest_Å": 2.76, "mean_Å": 2.9}}, "charge_e": 1.7, "volume_Å³": 5.3, "moment_μB": 0.0, "cell's_moment_μB": 2.2, "atoms_near": "N 0.38 2.03 -0.13; N -1.62 -1.37 -0.28; N -1.25 0.50 1.81; N 1.22 -1.18 -1.58; N 1.58 -0.76 1.75; Ti -2.70 0.52 0.25; Ti -0.28 -2.62 -0.95; Ti 2.42 -1.57 0.21; Ti 0.20 0.06 2.90; Ti -0.46 2.48 1.56; Ti 2.46 1.14 1.40; N -2.43 0.91 -1.67; Al 0.99 2.56 -1.75; Al 2.67 -0.02 -2.01; N 0.95 -3.19 0.56; N 3.35 0.33 -0.33; Ti -1.78 2.76 -1.16; Ti -2.54 -1.12 -2.27"}, "host_atoms_displaced_over_1_Å_at_the_start": {"Ti": 1}, "rise_in_the_cell's_pressure_on_insertion_GPa": 0.23, "estimated_change_at_a_relaxed_volume_eV": {"solution_energy": -0.01, "barrier": 0.01}, "at_the_top": {"neighbours": {"Al": {"count": 1, "shortest_Å": 2.67, "mean_Å": 2.67}, "N": {"count": 4, "shortest_Å": 1.97, "mean_Å": 2.2}, "Ti": {"count": 5, "shortest_Å": 2.54, "mean_Å": 2.79}}, "charge_e": 1.67, "volume_Å³": 5.1, "moment_μB": 0.0, "cell's_moment_μB": 2.0, "atoms_near": "N -1.05 -0.03 -1.67; N -0.50 1.88 0.65; N 1.45 -1.60 -0.67; N 2.36 0.63 0.55; Ti 1.09 1.57 1.68; Ti 1.74 -1.34 1.34; Al -2.50 -0.67 -0.67; N 0.50 -0.20 2.65; N -2.08 -1.37 1.10; Ti 0.42 -1.21 -2.41; Ti -1.82 1.91 -1.11; Al -0.78 -1.66 2.48; Ti 3.04 -0.09 -1.12; N 0.36 -2.82 1.59; N -3.27 0.88 0.14; Ti 0.27 -3.47 -0.31"}, "moving_most_across_the_top": "the guest", "at_the_end": {"neighbours": {"Al": {"count": 3, "shortest_Å": 2.74, "mean_Å": 2.74}, "N": {"count": 4, "shortest_Å": 2.03, "mean_Å": 2.13}, "Ti": {"count": 5, "shortest_Å": 2.7, "mean_Å": 2.98}}, "charge_e": null, "moment_μB": 0.0, "cell's_moment_μB": 1.4}, "jump_Å": 2.93, "neighbours_left_behind": 6, "other_atoms_that_moved_over_1_Å": ["Al 1.3"], "band": [[0.0, 0.0], [0.1, 0.35], [0.1, 0.35], [0.2, 0.15], [1.3, 1.42], [2.1, 1.77], [2.6, 1.47], [2.9, 0.95]], "other_bands'_tops_eV": ["1.77", "1.77", "3.61 (unfinished)", "4.70 (unfinished)"], "moved_with_spin": false, "rise_in_the_cell's_pressure_from_start_to_top_GPa": -0.14}}, {"cell": 3, "solution_energy_eV": {"r²SCAN": -0.73, "PBEsol": -0.99, "RPBE": -0.49}, "barrier_eV": {"r²SCAN": 1.17, "PBEsol": 0.92, "RPBE": 1.06}, "top_over_the_element_eV": {"r²SCAN": 0.44, "PBEsol": -0.08, "RPBE": 0.57}, "end_over_start_eV": {"r²SCAN": 0.62, "PBEsol": 0.57, "RPBE": 0.4}, "log10_of_the_hop's_rate_per_s": {"100 °C": {"r²SCAN": -2.9, "PBEsol": 0.5, "RPBE": -1.5, "spread": 3.4}, "400 °C": {"r²SCAN": 4.4, "PBEsol": 6.3, "RPBE": 5.2, "spread": 1.9}}, "in_r²SCAN": {"start's_distance_from_the_void_Å": 2.0, "at_the_start": {"neighbours": {"N": {"count": 5, "shortest_Å": 2.04, "mean_Å": 2.13}, "Ti": {"count": 5, "shortest_Å": 2.63, "mean_Å": 2.82}}, "charge_e": 1.7, "volume_Å³": 4.9, "moment_μB": 0.0, "cell's_moment_μB": 0.4, "atoms_near": "N -1.48 -1.38 0.25; N 1.56 -1.13 0.81; N -1.41 1.11 -1.07; N 1.60 0.72 -1.25; N 0.77 1.74 1.24; Ti -0.02 2.57 -0.59; Ti 2.43 0.77 0.75; Ti 0.03 -2.49 1.05; Ti -2.47 -0.53 -1.28; Al -0.66 1.83 2.49; N -2.30 1.59 1.51; Ti -0.80 1.23 -2.95; N 0.19 -1.88 2.90; Ti 2.25 -0.35 -2.68; Al -2.70 2.32 -0.25; Ti -3.12 -0.25 1.72"}, "host_atoms_displaced_over_1_Å_at_the_start": {"N": 2, "Ti": 1}, "rise_in_the_cell's_pressure_on_insertion_GPa": 0.64, "estimated_change_at_a_relaxed_volume_eV": {"solution_energy": -0.01, "barrier": 0.01}, "at_the_top": {"neighbours": {"Al": {"count": 1, "shortest_Å": 3.0, "mean_Å": 3.0}, "N": {"count": 5, "shortest_Å": 2.06, "mean_Å": 2.21}, "Ti": {"count": 5, "shortest_Å": 2.76, "mean_Å": 2.84}}, "charge_e": 1.71, "volume_Å³": 5.2, "moment_μB": 0.0, "cell's_moment_μB": 0.4, "atoms_near": "N -1.07 -1.68 -0.53; N 1.26 1.63 0.32; N -1.78 1.21 0.62; N -0.85 0.79 -1.95; N 1.98 -1.32 -0.13; Ti 0.64 2.14 -1.61; Ti 0.56 -2.75 0.08; Ti 2.76 0.52 -0.17; Ti -2.63 -0.68 0.79; N 0.65 -2.09 1.95; Al -0.68 2.81 0.80; Ti -1.91 -0.87 -2.17; N 2.15 0.60 -2.14; Al -2.21 1.91 -1.18; Al -0.50 -1.18 3.08"}, "moving_most_across_the_top": "Al, 3.0 Å from the guest", "at_the_end": {"neighbours": {"Al": {"count": 3, "shortest_Å": 2.74, "mean_Å": 2.8}, "N": {"count": 4, "shortest_Å": 1.99, "mean_Å": 2.13}, "Ti": {"count": 5, "shortest_Å": 3.19, "mean_Å": 3.32}}, "charge_e": 1.7, "volume_Å³": 5.6, "moment_μB": 0.0, "cell's_moment_μB": 0.3}, "jump_Å": 2.94, "neighbours_left_behind": 7, "other_atoms_that_moved_over_1_Å": ["Al 2.4"], "band": [[0.0, 0.0], [0.2, 0.15], [0.5, 0.39], [0.7, 0.98], [0.8, 1.13], [1.1, 1.16], [1.2, 0.92], [1.5, 0.86], [2.0, 0.71], [2.4, 0.6], [2.9, 0.62]], "band's_warnings": ["neb_end_point"], "other_bands'_tops_eV": ["2.16", "2.36 (unfinished)", "2.36 (unfinished)", "2.37 (unfinished)", "2.60 (unfinished)", "2.64 (unfinished)"], "moved_with_spin": false, "rise_in_the_cell's_pressure_from_start_to_top_GPa": -0.59}}], "run_times": ["a search for paths on the learned potential PET-MAD-S 1.6 (121 atoms): 4,693 s on 16 vCPUs (AMD EPYC).", "r²SCAN relaxations and elastic bands in our DFT code, for a guest in a void, 16 runs (121 atoms): 13 to 84 s each on one H100.", "searches for saddles and their ends with a learned potential, and not DFT, 7 runs (121 atoms): 30 to 63 s each on one shared H100.", "searches for lower electronic states, and single points in r²SCAN, PBEsol and RPBE, in our DFT code, 10 runs (120 to 121 atoms): 42 to 197 s each on one H100.", "a search for paths on the learned potential PET-MAD-S 1.6, 3 runs (121 atoms): 1,870 to 2,858 s each on 4 vCPUs (AMD EPYC).", "r²SCAN relaxation of an element's crystal in our DFT code (2 atoms): 7 s on 8 vCPUs (AMD EPYC).", "PBEsol relaxation of an element's crystal in our DFT code (2 atoms): 6 s on 8 vCPUs (AMD EPYC).", "RPBE relaxation of an element's crystal in our DFT code (2 atoms): 7 s on 8 vCPUs (AMD EPYC).", "searches for lower electronic states, and single points in r²SCAN, PBEsol and RPBE, in our DFT code, 2 runs (120 atoms): 34 to 71 s each on one H200."]}